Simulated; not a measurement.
{"what": "The passage of one Ag atom through monolayer h-BN with no defect.", "series": ["Metals through monolayer h-BN with no defect (the metal changes)", "Ag through monolayer h-BN with no defect, under biaxial tension (the strain changes)", "Ag through openings in monolayer h-BN (the opening changes)", "Ag through sheets with no defect (the sheet changes)"], "method": "Plane-wave PAW DFT in our DFT code, with a smooth cutoff about 510 eV, Gaussian smearing of 0.01 eV, a dipole correction and a search for lower electronic states at each minimum and top. Structures, and every value that names no other method, are from r²SCAN+rVV10 on Γ alone, at its own lattice constant. The values of HSE06+rVV10, rev-vdW-DF2, RPBE are single points at those structures, and not their own minima or saddles. HSE06's rVV10 has our DFT code's own fitted damping. RPBE has no dispersion. The periodic cell is neutral, with one guest, and the sheet free-standing, with no substrate, metal film or field. Energies are static, with no zero-point or thermal terms, and with collinear spin and no spin–orbit coupling.", "search": "The learned potential PET-MAD-S 1.6 proposed the structures: it dropped the atom on up to ten spots of each face (or of one, where they're alike) and put it at 16 random places in the sheet, all within 2.3 Å of the cell's middle, and relaxed 8 ways through, of which 1 had its minima relaxed in DFT. The minima and tops given here were then relaxed in r²SCAN+rVV10, with every atom free and the cell fixed, the tops by a climbing elastic band. The atom was also dropped on any of the usual sites that those lacked in r²SCAN+rVV10 itself. The path is the lowest over all those hops, which may be joined through copies by symmetry. Hops that looked far lower than the highest weren't climbed. No path was tried on which the atom stays behind in place of one of the sheet's, so a lower route may exist.", "lab_check": "The barriers are unchecked, as we found no measured one for a metal's passage through a known opening. Against related measurements, mostly on supported sheets or bulk crystals, r²SCAN+rVV10 missed two of our marks. Taking a top under the free atom's energy plus 0.3 eV as passable, it gave 4 of 5 reported outcomes (3 of them inferred with DFT's help), but not the only one that was blocked, Au at bilayer silica. For K on graphene it gave a binding 46% (0.46 eV) stronger, and a height just over 7% lower, than those on graphite, against marks of 25% and 7%. It met our marks on 6 bond lengths in graphene's holes (1.2% off on average; 4 are EXAFS fits of N-doped carbon powders) and on adatoms' sites and magnetism (5 of 6 right, but not Co's site).", "known_errors": "The search can miss a lower path or minimum. A second one, with other random starts and twice the effort, moved 5 of 58 random cases' barriers by over 0.1 eV: one down by 0.4 eV (53%), and four up by 8 to 14%. Another learned potential led DFT to a barrier over 0.1 eV lower in 2 of 27 (by 4 to 5%), and to such a deeper minimum in 1 of 28 (by 7% of its binding). Cells about twice as large moved 10 barriers by 0.05 eV on average (1.5% of their mean, but 45% of the smallest), and their binding energies by up to 7%, though the cases that depend most on the k-mesh weren't among them. In 4 cases VASP, on the same structures, differed by up to 0.02 eV in the barrier (at most 8%) and up to 0.13 eV in the binding energy (29% of that one).", "definitions": "A minimum counts if the guest has pulled none of the sheet's atoms from its place, or else only where no other was found. A landing is the lowest such one that an atom dropped from that side relaxed into, which can lie within the sheet, or at which the proposed paths stopped at over 0.5 Å from the middle on that side, if the way from there has the same top. A barrier is the path's top over that landing, so it leaves out the energy to get away again afterwards. The binding energy is the free atom's and the empty sheet's, less that of the deepest minimum that counts, which needn't lie on the path. A height is over the sheet's middle plane, as that lies about the atom. The solid metal is fcc Ag.", "empty_sheet": {"cell": "B36N36", "unstrained_lattice_constant_A": 2.499, "faces_are_alike": true, "widest_straight_channel_radius_to_the_nuclei_A": 1.44, "buckling_A": 0.01, "cell_moment_muB": {"r²SCAN+rVV10": 0.0, "HSE06+rVV10": 0.0, "rev-vdW-DF2": 0.0, "RPBE": 0.0}, "highest_filled_and_lowest_empty_level_from_the_upper_vacuum_eV": {"r²SCAN+rVV10": [-6.04, -0.84], "HSE06+rVV10": [-6.58, -1.03]}}, "free_atom_moment_muB": {"r²SCAN+rVV10": 1.0, "HSE06+rVV10": 1.0, "rev-vdW-DF2": 1.0, "RPBE": 1.0}, "energies": {"barrier_from_above_eV": {"r²SCAN+rVV10": 8.79, "HSE06+rVV10": 9.32, "rev-vdW-DF2": 8.56, "RPBE": 8.45}, "binding_energy_eV": {"r²SCAN+rVV10": 0.29, "HSE06+rVV10": 0.18, "rev-vdW-DF2": 0.18, "RPBE": -0.22}, "top_over_the_free_atom_eV": {"r²SCAN+rVV10": 8.49, "HSE06+rVV10": 9.14, "rev-vdW-DF2": 8.38, "RPBE": 8.67}, "deepest_minimum_over_the_solid_metal_eV": {"r²SCAN+rVV10": 2.87}, "top_over_the_solid_metal_eV": {"r²SCAN+rVV10": 11.66}}, "agreement": {"barrier_from_above": "The 4 functionals span 0.87 eV (10% of r²SCAN+rVV10's value), and agree on the sign.", "binding_energy": "The 4 functionals span 0.51 eV (176% of r²SCAN+rVV10's value), and differ in sign.", "top_over_the_free_atom": "The 4 functionals span 0.76 eV (9% of r²SCAN+rVV10's value), and agree on the sign."}, "rates": {"about": "log₁₀ of the passages a second of an atom at the upper landing, by Arrhenius's law with an assumed, and not calculated, attempt frequency of 10¹³ per second. It leaves out getting away on the far side, and the atom's leaving by easier ways.", "at_100_C": {"r²SCAN+rVV10": -105.7, "HSE06+rVV10": -112.9, "rev-vdW-DF2": -102.6, "RPBE": -101.1, "spread_in_decades": 11.8}, "at_400_C": {"r²SCAN+rVV10": -52.8, "HSE06+rVV10": -56.8, "rev-vdW-DF2": -51.1, "RPBE": -50.3, "spread_in_decades": 6.5}}, "landing_from_above": {"height_A": 2.72, "nearest_neighbours_A": {"N": [2.73], "B": [3.07, 3.08, 3.1]}, "guest_hirshfeld_moment_muB": 0.84, "guest_bader_charge_e": 0.0, "largest_move_of_a_sheet_atom_A": 0.06, "cell_moment_muB": {"r²SCAN+rVV10": 1.0, "HSE06+rVV10": 1.0, "rev-vdW-DF2": 1.0, "RPBE": 1.0}, "highest_filled_and_lowest_empty_level_from_the_upper_vacuum_eV": {"r²SCAN+rVV10": [-4.52, -3.22], "HSE06+rVV10": [-4.53, -2.96]}}, "top_of_the_path": {"height_A": 0.18, "nearest_neighbours_A": {"N": [2.02, 2.17], "B": [2.05, 2.1]}, "guest_hirshfeld_moment_muB": 0.21, "guest_bader_charge_e": 0.35, "sheet_bonds_opened": ["B–N from 1.44 to 3.50 Å", "B–N from 1.44 to 3.56 Å"], "largest_move_of_a_sheet_atom_A": 2.29, "cell_moment_muB": {"r²SCAN+rVV10": 1.0, "HSE06+rVV10": 1.0, "rev-vdW-DF2": 1.0, "RPBE": 1.0}, "highest_filled_and_lowest_empty_level_from_the_upper_vacuum_eV": {"r²SCAN+rVV10": [-4.3, -2.81], "HSE06+rVV10": [-4.74, -2.68]}, "energy_of_bending_the_sheet_alone_eV": 11.24}, "path": {"about": "From above to below, in r²SCAN+rVV10. Energies count from the landing from above, and the images' include the smearing's entropy.", "steps": [{"minimum_eV": 0.0, "height_A": 2.72, "nearest_neighbours_A": {"N": [2.73], "B": [3.07, 3.08, 3.1]}}, {"hop": "not climbed, as it looked far lower than the highest"}, {"minimum_eV": 0.0, "height_A": 2.72, "nearest_neighbours_A": {"B": [2.73]}}, {"hop": "climbed", "top_eV": 8.79, "images_height_A": [2.72, 2.74, 2.4, 1.71, 0.18, -1.81, -2.04, -2.62, -2.72], "images_eV": [0.0, 0.05, 1.09, 8.02, 8.79, 7.14, 2.67, 0.13, 0.0], "images_cell_moment_muB": [1.0, 1.0, 1.0, 1.0, 1.0, 1.0, 1.0, 1.0, 1.0]}, {"minimum_eV": 0.0, "height_A": -2.72, "nearest_neighbours_A": {"B": [2.73]}}, {"hop": "not climbed, as it looked far lower than the highest"}, {"minimum_eV": 0.0, "height_A": -2.72, "nearest_neighbours_A": {"N": [2.73], "B": [3.07, 3.08, 3.1]}}]}, "structures": {"about": "Cartesian positions in Å, from r²SCAN+rVV10, of the guest and of 24 of the sheet's atoms about its way.", "cell": [[14.996, 0.0, 0.0], [-7.498, 12.987, 0.0], [0.0, 0.0, 14.0]], "empty": ["B 0.00 1.44 0.00", "N 1.25 0.72 0.00", "B -1.25 3.61 0.00", "N 0.00 2.89 0.00", "N -1.25 5.05 0.00", "B 1.25 -0.72 0.00", "N 2.50 -1.44 0.00", "B 2.50 1.44 0.00", "N 3.75 0.72 0.00", "B 1.25 3.61 0.00", "N 2.50 2.89 0.00", "B 3.75 -0.72 0.00", "N -3.75 0.72 0.00", "B -2.50 -2.89 0.00", "N -1.25 -3.61 0.00", "B -3.75 -0.72 0.00", "N -2.50 -1.44 0.00", "B -2.50 1.44 0.00", "N -1.25 0.72 0.00", "B -3.75 3.61 -0.01", "N -2.50 2.89 0.00", "B 0.00 -2.89 0.00", "B -1.25 -0.72 0.00", "N 0.00 -1.44 0.00"], "landing_from_above": ["Ag -1.23 0.74 2.67", "B 0.01 1.45 -0.05", "N 1.25 0.72 -0.05", "B -1.25 3.61 -0.03", "N 0.00 2.89 -0.04", "N -1.25 5.05 0.00", "B 1.25 -0.72 -0.04", "N 2.50 -1.44 -0.02", "B 2.50 1.44 -0.02", "N 3.75 0.72 0.00", "B 1.25 3.61 -0.02", "N 2.50 2.89 -0.01", "B 3.75 -0.72 0.00", "N -3.75 0.72 -0.04", "B -2.50 -2.89 -0.03", "N -1.25 -3.61 -0.03", "B -3.75 -0.72 -0.03", "N -2.50 -1.44 -0.05", "B -2.51 1.45 -0.04", "N -1.25 0.72 -0.06", "B -3.75 3.61 -0.01", "N -2.50 2.89 -0.04", "B 0.00 -2.89 -0.03", "B -1.25 -0.73 -0.06", "N 0.00 -1.44 -0.06"], "top_of_the_path": ["Ag -0.87 1.53 0.56", "B 0.30 0.60 1.97", "N 1.51 0.51 1.30", "B -1.25 3.70 -0.76", "N -0.03 2.99 -0.56", "N -1.27 5.13 -0.67", "B 1.36 -0.87 0.71", "N 2.54 -1.48 0.22", "B 2.52 1.43 0.65", "N 3.75 0.72 0.34", "B 1.17 3.60 -0.13", "N 2.40 2.85 0.32", "B 3.78 -0.72 0.20", "N -3.76 0.76 -0.23", "B -2.49 -2.84 0.32", "N -1.25 -3.59 0.22", "B -3.70 -0.66 0.18", "N -2.48 -1.39 0.57", "B -2.64 1.57 -0.57", "N -0.93 0.09 2.17", "B -3.81 3.68 -0.69", "N -2.57 2.97 -0.87", "B 0.02 -2.91 0.24", "B -1.18 -0.89 1.10", "N 0.07 -1.53 0.64"]}, "run_times": ["relaxation with r²SCAN+rVV10 in our DFT code (2 atoms): 4 s on 8 vCPUs (AMD EPYC).", "starting structures, relaxed by the learned potential PET-MAD-S 1.6 (72 atoms): 69 s on 4 vCPUs (AMD EPYC).", "r²SCAN+rVV10 relaxations in our DFT code, with searches for lower electronic states, 7 runs (72 to 73 atoms): 25 to 118 s each on 16 vCPUs (AMD EPYC).", "a search for resting places and paths, by the learned potential PET-MAD-S 1.6 (73 atoms): 659 s on 8 vCPUs (AMD EPYC).", "r²SCAN+rVV10 climbing elastic band in our DFT code, with a search for lower electronic states at its top (73 atoms): 658 s on 16 vCPUs (AMD EPYC).", "single points in our DFT code, with searches for lower electronic states, by r²SCAN+rVV10, rev-vdW-DF2, RPBE, 4 runs (1 to 73 atoms): 39 to 146 s each on 16 vCPUs (AMD EPYC).", "HSE06+rVV10 single point in our DFT code, started from r²SCAN+rVV10's, with searches for lower electronic states, 4 runs (1 to 73 atoms): 16 to 24 s each on one H200.", "single points in our DFT code, with searches for lower electronic states, by r²SCAN+rVV10 (72 atoms): 56 s on 16 vCPUs (AMD EPYC).", "r²SCAN+rVV10 relaxation of the solid metal in our DFT code (1 atoms): 7 s on 8 vCPUs (AMD EPYC)."]}